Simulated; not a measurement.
{"formula": "Ba2Ag2SeSF2", "space_group": "P4mm", "property": "band gap", "method": {"name": "HSE06, without phonons or spin–orbit coupling, but for the values that name the coupling", "program": "dft", "known_error": "In our tests on 80 compounds of Cu or Ag, HSE06 missed the measured gap by 0.35 eV on average, and was usually too narrow."}, "values": {"band_gap_eV": 2.38, "gap_type": "direct", "valence_top_at": "Γ", "conduction_bottom_at": "Γ", "least_direct_gap_eV": 2.38, "band_gap_with_spin_orbit_eV": 2.33}, "structure": {"cell": {"a": 4.297, "c": 9.445}, "sites": [["Ag", "2c", 0.5, 0, 0], ["Ba", "1a", 0, 0, 0.3258], ["Ba", "1b", 0.5, 0.5, 0.6508], ["Se", "1a", 0, 0, 0.8144], ["S", "1b", 0.5, 0.5, 0.1718], ["F", "2c", 0.5, 0, 0.4889]], "relaxed_in": "r²SCAN", "starting_structure": "a calculated one from the Open Quantum Materials Database"}, "ground_state": {"method": "r²SCAN", "program": "dft", "energy_above_hull_meV_per_atom": 2, "band_gap_eV": 1.81, "magnetic_order": "none"}, "notes_on_the_results": {"notes": ["The gap with spin–orbit coupling is HSE06's, less the 0.05 eV that the coupling takes from the gap in r²SCAN on this structure."]}, "run_times": {"this_property": ["HSE06 single point (8 atoms, 64 k-points): 14 s on 16 vCPUs (AMD EPYC).", "r²SCAN+SOC single point with band energies (8 atoms, 64 k-points, with a search for the band edges over many further k-points): 28 s on 16 vCPUs (AMD EPYC).", "Together these used 11 vCPU-minutes.", "Of these, the runs added for a study of the band edges with spin–orbit coupling (methods run: r²SCAN+SOC) used 7.5 vCPU-minutes.", "A calculation may also rest on runs that weren't added for it."]}}